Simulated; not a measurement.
{"formula": "K3ZnH5", "space_group": "I4/mcm", "property": "spin–orbit splittings at the band edges", "method": {"name": "r²SCAN with spin–orbit coupling", "program": "dft", "known_error": "In our tests on 11 semiconductors with no atom heavier than tellurium, r²SCAN's split-off energies were typically 5% under the measured ones (in Carrier and Wei, arXiv:cond-mat/0403409), while its gaps are usually too narrow, and its spin splittings have had only one test against measurement (Sakano et al., arXiv:1205.3005)."}, "notes": ["The bands, and so the gap, were made self-consistent with spin–orbit coupling, with no atom moved.", "The crystal has an inversion, which with time reversal keeps every level twofold, so no band's spins are split.", "Coordinates of k are in the reciprocal axes of the conventional cell.", "The remaining notes are on the crystal's structure and ground state.", "The gap in r²SCAN is typically 20 to 30% too narrow, by our tests."], "structure": {"cell": {"a": 7.462, "c": 11.124}, "sites": [["K", "4a", 0, 0, 0.25], ["K", "8h", 0.179, 0.679, 0], ["Zn", "4b", 0, 0.5, 0.25], ["H", "4c", 0, 0, 0], ["H", "16l", 0.125, 0.625, 0.3379]], "relaxed_in": "r²SCAN", "starting_structure": "a measured one, of the deuterated compound, from the Crystallography Open Database"}, "values": {"r²SCAN_gap_without_the_coupling_eV": 4.17, "r²SCAN_gap_with_the_coupling_eV": 4.17, "valence_top_at": "Γ", "conduction_bottom_at": "near k = (0.24, 0, 0)", "valence_spin_splitting_meV": 0, "valence_spin_splitting_coefficient_α_eV_Å": 0, "conduction_spin_splitting_meV": 0, "conduction_spin_splitting_coefficient_α_eV_Å": 0}, "ground_state": {"method": "r²SCAN", "program": "dft", "energy_above_hull_meV_per_atom": 0, "magnetic_order": "none"}, "notes_on_the_results": {"notes": ["Without the coupling, neither edge is a threefold level that lies clear of the other bands, so no split-off energy is given."]}, "run_times": {"this_property": ["r²SCAN+SOC single point with band energies (18 atoms, 3×3×3 k-mesh, with a search for the band edges over many further k-points): 17 s on 16 vCPUs (Intel Xeon)."]}}